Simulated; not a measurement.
{"property": "migration barrier of a dopant or an impurity", "host": "Y3Al5O12", "host_structure": "garnet", "guest": "Sn", "defect": "interstitial Sn", "charge": 2, "unpaired_electrons": 0, "choice_of_charge": "A rough first look in r²SCAN tried the charges +4, +2 and 0. This one was taken as the lowest of those over part of the gap. It needn't be the stable one at a given Fermi level.", "definition": "The highest point of the lowest path that was found on which the guest can travel without end in at least one direction, counted from the defect's lowest form (a form is a relaxed local minimum), at a fixed charge and spin. As for diffusion in equilibrium, the path needn't pass through that form, though a guest that starts there has to get out of it first. The guest may take a host atom's site while that atom stays beside it (within 3.3 Å for the lowest form, unless the path has a lower one, and about 4.7 Å on the way, or 0.3 Å more in the larger cell). It leaves out the energy to form the defect, and any trapping at others.", "method": "Plane-wave PAW DFT in our DFT code, on the host's r²SCAN lattice, with the supercell fixed and all atoms free. Forms were relaxed from many starts and joined by climbing-image elastic bands, in r²SCAN at 420 eV, in 80 sites with one mean-value k-point. The search then went on from its low forms and hops in 320 sites with the Γ point. In all it took 151 relaxations and 99 bands in r²SCAN. r²SCAN's barrier is from single points on the deciding structures, at 520 eV with one mean-value k-point. HSE06's adds to each of those the change from r²SCAN to HSE06 in the 80-site cell, where both relaxed the forms and the bands. HSE06 had no search of its own. The barrier has no spin polarisation. Single points at 420 eV, with the searches' k-points, then tested the lowest form and the highest saddle against r²SCAN's triplet and, if that lay under 2.5 eV above, against a start with opposite spins. Warnings about magnetism can come from those. A charged cell has a uniform background, and no correction, which would nearly cancel in a barrier. There is no zero-point, thermal, spin–orbit or added dispersion term.", "known_errors": "Against measured barriers of interstitials, r²SCAN missed 13 in covalent semiconductors, mostly silicon, by 0.11 eV on average (at worst 0.75 too low); 5 of H, Li and He in TiO₂, SnO₂ and In₂O₃ by 0.42 eV on average (at worst 1.15 too low); and 10 loosely measured ones, most in nitrides, by 0.43 eV on average (at worst 1.15 too low). HSE06 did about as well. None was of a halogen or in HfO₂, ZrO₂ or Al₂O₃, and a measured barrier can include trapping or be along a harder direction. The search can miss a lower form or path. A second one, with other random starts and twice the effort, moved 3 of 97 barriers by over 0.1 eV. VASP, on the same structures, came within 0.02 eV of 18 r²SCAN barriers of closed-shell defects in hosts with a gap, on average, and 0.11 at worst.", "migration_barrier_eV": {"r2SCAN": 0.79, "HSE06": 0.83}, "r2SCAN_barrier_is_for_travel": "in all three dimensions", "directions": {"about": "These are r²SCAN's as relaxed, and those by extent count from form A. Directions and planes are in the conventional cell, and stand for their equivalents, which together may span more dimensions than one path does. All but the lowest had a lighter search, and so are upper bounds.", "r2SCAN_barriers_by_extent_of_travel_eV": {"in all three dimensions": 0.79}}, "path": {"about": "Structures and energies here are r²SCAN's as relaxed, before the final single points, and energies count from form A. A letter stands for all of a form's copies by symmetry, and a hop may be taken either way. Up to five of the lowest forms are listed, with those on the path. Other atoms than those named may lie well off their sites.", "forms": {"A": {"r2SCAN_energy_eV": 0.0, "is": "Sn between the sites, with a displaced Al atom 2.7 Å from it. Nearest to the guest are 3 O at 1.96 to 2.15 Å and 1 O at 2.44 Å."}, "B": {"r2SCAN_energy_eV": 0.23, "is": "Sn between the sites. Nearest to the guest are 2 O at 2.05 Å and 2 O at 2.31 to 2.36 Å."}, "C": {"r2SCAN_energy_eV": 0.25, "is": "Sn between the sites. Nearest to the guest are 3 O at 1.98 to 2.18 Å."}, "D": {"r2SCAN_energy_eV": 0.3, "is": "Sn 1.0 Å from a site of Al, with a displaced Al atom 3.0 Å from it. Nearest to the guest are 3 O at 1.98 to 2.10 Å."}, "E": {"r2SCAN_energy_eV": 0.37, "is": "Sn between the sites. Nearest to the guest are 3 O at 2.04 to 2.11 Å and 1 O at 2.46 Å."}}, "hops": [{"hop": 1, "between": ["A", "C"], "largest_moves": "Sn by 1.0 Å and Al by 1.0 Å", "r2SCAN_energies_along_it_eV": [0.0, 0.19, 0.33, 0.28, 0.25]}, {"hop": 2, "between": ["C", "B"], "largest_moves": "Sn by 1.1 Å and Al by 1.1 Å", "r2SCAN_energies_along_it_eV": [0.25, 0.55, 0.41, 0.37, 0.27, 0.23]}, {"hop": 3, "between": ["B", "E"], "largest_moves": "Sn by 0.6 Å and Al by 0.5 Å", "r2SCAN_energies_along_it_eV": [0.23, 0.26, 0.32, 0.37, 0.37]}, {"hop": 4, "between": ["A", "E"], "largest_moves": "Sn by 1.4 Å, O by 1.3 Å and Al by 1.1 Å", "r2SCAN_energies_along_it_eV": [0.0, 0.16, 0.27, 0.49, 0.79, 0.7, 0.72, 0.72, 0.67, 0.44, 0.37], "is_the_highest": true}], "a_sequence_of_hops_that_repeats": [1, 2, 3, 4, 1, 2, 3, 4], "at_the_highest_saddle": "Nearest to the guest are 2 O at 1.96 to 2.08 Å and 1 O at 2.39 Å."}, "r2SCAN_as_relaxed_by_sites_in_the_supercell_eV": {"80": 0.67, "320": 0.79, "80, for the larger cell's form and saddle": 0.72}, "structures": {"about": "The cells are the host's r²SCAN ones. The atoms are those within 4.5 Å of the guest, in Å from it, as r²SCAN relaxed them. The saddle needn't lie beside the lowest form.", "space_group": "Ia-3d (230)", "conventional_cell_ang": [[12.009, 0.0, 0.0], [0.0, 12.009, 0.0], [0.0, 0.0, 12.009]], "supercell_ang": [[12.009, 12.009, 0.0], [12.009, -12.009, 0.0], [-12.009, 0.0, -12.009]], "lowest_form": ["Sn 0.00 0.00 0.00", "O 0.40 1.89 -0.31", "O 0.52 -0.68 1.95", "O -1.78 -0.77 0.93", "O 2.25 -0.56 -0.78", "Al 1.11 -1.19 -2.09", "O 0.04 0.10 -2.73", "Al -1.18 -0.09 2.47", "O -0.02 -2.44 -1.51", "O -2.10 1.25 -1.55", "Al -0.36 2.04 -2.10", "Y -0.46 -2.73 1.06", "O -1.10 1.63 2.31", "Y -1.88 -1.20 -2.16", "Al 2.77 -1.16 1.03", "Y 2.70 2.03 -0.50", "O 3.12 0.65 1.37", "O 1.96 -2.85 0.68", "Y -0.41 3.41 1.07", "O 1.43 2.57 -2.44", "Al -3.53 -1.19 1.00", "Al -3.36 1.85 -0.44", "O 2.03 3.14 1.44", "Al 2.58 1.88 2.54", "O -0.79 3.74 -1.45", "O -4.00 0.67 0.74", "O -3.71 -1.69 -0.78", "O 1.36 1.33 3.70", "O -2.80 3.12 0.66", "O -2.90 -0.52 3.07", "O -0.84 -2.39 3.48", "O 2.28 -1.76 -3.23", "O -2.87 -2.96 1.40", "O 2.97 -1.70 2.81", "Y 1.16 -1.19 4.12", "O -0.79 0.02 4.40"], "highest_saddle": ["Sn 0.00 0.00 0.00", "O -0.61 -1.49 1.12", "O -1.10 1.00 -1.46", "O 1.46 0.79 1.72", "O 2.44 -0.51 -0.46", "Al 2.05 1.51 -0.11", "Al -2.54 0.16 -0.99", "O 0.47 -1.06 -2.67", "O -2.10 -1.44 -1.41", "O -2.68 1.04 0.51", "Al 1.79 -1.71 -1.65", "Y 1.93 -1.90 1.43", "O 1.15 -2.89 -0.52", "Al 0.25 1.38 2.90", "Y -1.37 2.91 -0.18", "O 1.15 3.10 0.19", "O 2.04 1.88 -1.92", "Y -1.33 -3.20 -0.16", "O -0.90 2.54 2.19", "O -0.88 0.12 3.41", "Al -1.27 -1.70 2.88", "Y 0.16 1.45 -3.31", "Al -1.32 -1.70 -3.20", "O 0.56 -2.31 3.23", "O -3.05 -1.07 2.46", "O 3.67 1.73 0.49", "Y -2.79 1.33 2.86", "O -1.68 0.12 -3.88", "O -1.76 2.74 -2.84", "O -3.81 0.76 -2.03", "O -0.93 -3.46 -2.56", "O -1.66 -3.48 2.26"]}, "warnings_in_any_run_including_those_set_aside": {"cutoff_below_recommended": "The cutoff of 420 eV is below the recommended 500 eV.", "neb_end_point": "The first end point is at least 0.106 eV higher than another geometry on the same side of the energy maximum, so the barrier from this end point is underestimated.", "lost_moment": "An atom or the cell lost its initial magnetic moment."}, "run_times": ["a first look at one charge, with several r²SCAN relaxations side by side, in our DFT code (81 atoms): 143 s on 16 vCPUs (AMD EPYC).", "a stretch of the search, which is many r²SCAN relaxations and elastic bands, in our DFT code, 4 runs (81 to 321 atoms): 806 to 6,568 s each on 16 vCPUs (AMD EPYC).", "r²SCAN single point, in our DFT code, 2 runs (81 atoms): 13 to 15 s each on 16 vCPUs (AMD EPYC).", "r²SCAN single point, at the higher cutoff and on the finer mesh, in our DFT code, 3 runs (321 atoms): 89 to 98 s each on 16 vCPUs (AMD EPYC).", "relaxations in r²SCAN and then in HSE06, in our DFT code (81 atoms): 61 s on 16 vCPUs (AMD EPYC).", "elastic bands in r²SCAN and then in HSE06, with their ends' relaxations, in our DFT code, 2 runs (81 atoms): 255 to 516 s each on 16 vCPUs (AMD EPYC).", "HSE06 single point, in our DFT code (81 atoms): 29 s on 16 vCPUs (AMD EPYC).", "r²SCAN single points that test a closed shell against spin-polarised states, in our DFT code (321 atoms): 280 s on 16 vCPUs (AMD EPYC).", "r²SCAN and HSE06 single points that test a closed shell against spin-polarised states, in our DFT code, 2 runs (81 atoms): 123 to 147 s each on 16 vCPUs (AMD EPYC)."]}